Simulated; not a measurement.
{"material": "amorphous SiO₂/largely crystalline HfO₂ with an oxide layer of 75% Ce and 25% Sc", "family": "dipole layers between amorphous silica and largely crystalline hafnia", "design": {"dopant": "Ce", "codopant": "Sc", "share": 25}, "added_cations_1e14_per_cm2": {"Ce": 5.44, "Sc": 1.81}, "method": "Learned potentials made this structure. NEP89 quenched the two films, and PET-MAD relaxed them, and then, with every mass set to 25 u, melted the middle of the stack at 5000 K, held it at 3200 K for 4.5 ps, cooled it to 1400 K in 9 ps and then to 100 K, and relaxed it. r²SCAN at 500 eV (PAW, Γ point, dipole correction) then relaxed it for up to 12 steps, towards 0.12 eV/Å. Atoms tagged 0 stayed where the potentials put them, and those tagged 2 moved as one body. The undoped stacks' and crystalline oxides' values were calculated beforehand in the DFT code, with the same PAW files. A threshold shift is the vacuum step of a blank, which is the same stack with a layer of HfO₂, less this stack's.", "check_against_measurements": "This method missed its check: for six elements, differences between mean shifts were 0.32 V off, where 0.25 was allowed and predicting no change gives 0.44. That supports a large change's direction, and not its size. The other quantities are unchecked. No measured shift was compared for Ce. Measured with Sc alone, in other stacks: −0.05 V for a whole film of its oxide, with fixed charge taken out (Adachi et al., ECS Transactions 11(4), 157, 2007).", "limits": "There is no silicon channel, gate metal or fixed charge, and the layer was put at the interface by hand. The potentials have no explicit long-range electrostatics. PET-MAD's energies favour large dipoles more than r²SCAN's do, so it probably exaggerates differences between layers. The slab's free faces can set its gap. The melt's height is fixed by an assumed volume for each oxide, which the added thickness mostly repeats.", "note": "This is one small glass. Its step scatters from glass to glass by 0.6 to 1.2 V, depending on the layer, so only the mean of many is a prediction. A state's shares are as the DFT code divides it among the atoms, and another division would give other shares.", "zero_of_the_shifts": "The blank only adds HfO₂ to HfO₂, which should shift nothing, yet its vacuum step lies 0.26 ± 0.05 V from that of the stack with no layer, for an unknown cause. So the zero of these shifts is unsure by about that much, and those from the blank were mostly more negative than the measured ones.", "threshold_shift_of_all_cells_V": {"mean": -0.376, "standard_error": 0.057, "cells": 125, "mean_from_the_stack_with_no_layer": -0.111}, "r2SCAN": {"vacuum_step_hafnia_less_silica_eV": -1.486, "slab_gap_eV": 1.469, "highest_filled_state_shares": {"Si": 0.02, "O": 0.93, "Hf": 0.0, "Ce": 0.03, "Sc": 0.02}, "lowest_empty_state_shares": {"Si": 0.0, "O": 0.04, "Hf": 0.0, "Ce": 0.96, "Sc": 0.0}, "threshold_shift_V": -0.656, "largest_force_left_eV_per_angstrom": 0.053, "dopants": {"Ce": {"effective_coordination_number": 4.55, "oxygen_bond_angstrom": 2.193, "share_of_its_oxygens_on_Si": 0.61, "share_of_its_oxygens_on_Hf": 0.35}, "Sc": {"effective_coordination_number": 4.4, "oxygen_bond_angstrom": 2.048, "share_of_its_oxygens_on_Si": 0.56, "share_of_its_oxygens_on_Hf": 0.22}}, "Si_O_Si_bridges": 33, "oxygens_on_one_Si": 30, "O_O_bonds": 0}, "structure_from_the_learned_potentials": {"cell_angstrom": [10.5, 10.5, 29.0], "elements": "Si Si O O O Si O Si Si O O Si O O Si O O O O O O Si O O Si Si Si Si O O O Si O O O O Si O Si O O O O O Si O O O Si O O Si O Si O O Si O O O Si O Si O O O O O Si O Si O Hf O Hf O O O O O O O O O Hf Hf Hf Hf O O O O O O O Hf Hf Hf O O O O O Hf Hf O O O O Hf O Hf O O O Hf O Hf Hf O Hf O O Hf O O O O Hf Hf Hf O Hf O O O O O Hf O Hf O O O O O O O Ce O O O O Ce Ce Ce O O Sc O Ce O Ce O O O Sc", "tags": "11010011101110000100101101000010011000100000001101111100010111110011101111111111112121212122211211222122222122221212212212121221212111212111122211111111111111111111111", "positions_angstrom": [[6.297, 7.057, 17.283], [6.712, 8.186, 9.046], [6.332, 1.3, 5.012], [7.187, 1.871, 17.68], [5.314, 8.679, 8.219], [4.929, 1.329, 5.865], [3.77, 1.89, 12.099], [8.605, 10.055, 15.472], [9.616, 7.818, 13.473], [9.841, 3.925, 6.739], [6.994, 2.213, 12.156], [7.44, 8.665, 11.917], [1.15, 3.665, 11.23], [1.359, 10.039, 5.258], [8.41, 9.022, 7.206], [3.289, 8.158, 5.438], [5.456, 6.79, 6.235], [6.222, 4.573, 13.858], [3.045, 9.826, 7.451], [9.927, 9.384, 6.777], [1.768, 5.324, 9.301], [8.284, 3.799, 7.2], [1.14, 1.021, 10.676], [3.246, 2.022, 17.74], [10.483, 0.13, 5.903], [7.503, 3.442, 17.354], [7.74, 1.018, 5.786], [6.879, 6.454, 6.929], [4.402, 2.863, 5.945], [0.426, 1.409, 6.773], [8.683, 4.102, 12.722], [3.821, 6.833, 6.218], [3.861, 0.31, 5.175], [3.68, 4.347, 13.327], [7.665, 10.306, 19.108], [8.003, 7.577, 6.601], [0.567, 2.962, 7.165], [3.082, 6.84, 7.696], [0.421, 2.454, 10.308], [7.867, 2.301, 6.772], [8.279, 9.181, 8.798], [9.19, 0.723, 5.032], [6.716, 6.516, 8.548], [3.444, 5.372, 5.591], [4.472, 10.071, 8.224], [1.948, 3.514, 6.59], [9.368, 2.412, 10.819], [4.121, 0.082, 9.723], [2.856, 9.693, 5.821], [0.797, 3.396, 14.813], [8.411, 9.083, 16.774], [3.26, 5.752, 8.866], [6.675, 7.971, 10.626], [3.582, 1.493, 16.251], [8.104, 3.951, 8.792], [0.556, 2.949, 8.783], [3.469, 4.04, 6.541], [8.227, 7.335, 12.61], [7.447, 10.14, 6.568], [8.854, 3.569, 16.386], [2.132, 10.201, 14.394], [1.459, 0.462, 13.116], [1.05, 5.292, 10.749], [4.305, 7.215, 12.762], [3.98, 4.497, 8.046], [5.157, 0.792, 7.399], [3.952, 6.423, 10.172], [9.403, 1.508, 13.249], [3.272, 7.143, 11.523], [7.414, 4.981, 6.504], [8.564, 2.488, 12.31], [9.74, 0.618, 15.896], [4.084, 1.858, 19.734], [2.806, 8.669, 11.204], [7.656, 1.734, 19.763], [7.11, 0.136, 15.385], [6.122, 5.256, 20.492], [9.812, 6.627, 14.549], [3.727, 7.006, 15.367], [7.78, 3.929, 18.867], [4.663, 0.334, 16.243], [3.895, 2.765, 15.307], [2.376, 9.535, 23.98], [9.856, 5.243, 19.945], [2.374, 2.85, 22.454], [2.348, 3.939, 18.338], [5.873, 8.099, 22.46], [10.452, 2.372, 16.214], [4.124, 6.696, 21.974], [5.916, 2.425, 20.4], [9.376, 9.531, 23.985], [7.624, 9.218, 22.167], [2.373, 1.474, 23.927], [10.448, 10.324, 18.92], [9.462, 2.28, 20.333], [4.126, 0.185, 23.552], [9.161, 8.921, 18.618], [7.958, 5.795, 19.94], [2.374, 6.725, 23.93], [0.624, 9.218, 22.164], [0.627, 6.697, 21.973], [2.299, 5.622, 19.427], [0.624, 3.968, 22.162], [5.874, 2.851, 22.454], [7.625, 0.184, 23.553], [2.372, 4.283, 23.981], [7.623, 6.698, 21.974], [6.326, 9.162, 12.948], [4.123, 1.447, 21.97], [7.625, 5.434, 23.553], [0.627, 1.446, 21.969], [9.375, 2.85, 22.454], [6.433, 4.162, 16.436], [5.876, 4.279, 23.984], [9.287, 7.81, 20.33], [4.124, 5.434, 23.555], [7.626, 1.446, 21.97], [6.372, 10.424, 17.292], [0.625, 5.434, 23.552], [9.375, 6.721, 23.927], [0.773, 1.343, 19.827], [4.125, 3.969, 22.166], [2.274, 8.055, 20.392], [9.375, 8.1, 22.458], [2.59, 0.313, 19.921], [4.128, 9.221, 22.163], [9.374, 1.47, 23.923], [2.471, 5.01, 16.665], [2.376, 8.101, 22.457], [3.68, 9.141, 19.355], [0.625, 0.185, 23.55], [0.177, 7.52, 18.074], [4.485, 5.93, 19.835], [2.896, 8.447, 17.702], [5.874, 9.528, 23.988], [5.095, 6.138, 17.865], [9.375, 4.281, 23.982], [2.233, 2.804, 20.286], [2.969, 0.134, 11.349], [5.007, 0.242, 18.926], [0.667, 6.718, 19.882], [5.876, 1.469, 23.922], [7.625, 3.969, 22.164], [5.872, 6.72, 23.929], [1.476, 8.922, 15.074], [3.57, 9.937, 13.662], [1.939, 6.173, 11.777], [4.192, 3.899, 19.067], [5.04, 8.482, 14.404], [0.19, 8.437, 12.487], [6.566, 6.701, 15.682], [2.178, 0.93, 15.535], [10.002, 5.666, 10.585], [1.782, 7.276, 16.442], [7.91, 5.145, 10.536], [2.262, 2.895, 13.394], [8.425, 9.804, 11.451], [6.072, 4.594, 10.966], [5.401, 3.341, 12.331], [5.727, 8.563, 17.178], [4.54, 4.939, 15.439], [0.704, 2.6, 18.063], [8.05, 5.156, 14.595], [7.61, 6.942, 18.292], [5.147, 7.918, 20.041], [9.093, 9.235, 14.174], [10.109, 10.376, 12.248]]}, "structure_after_r2SCAN": {"cell_angstrom": [10.5, 10.5, 29.0], "elements": "Si Si O O O Si O Si Si O O Si O O Si O O O O O O Si O O Si Si Si Si O O O Si O O O O Si O Si O O O O O Si O O O Si O O Si O Si O O Si O O O Si O Si O O O O O Si O Si O Hf O Hf O O O O O O O O O Hf Hf Hf Hf O O O O O O O Hf Hf Hf O O O O O Hf Hf O O O O Hf O Hf O O O Hf O Hf Hf O Hf O O Hf O O O O Hf Hf Hf O Hf O O O O O Hf O Hf O O O O O O O Ce O O O O Ce Ce Ce O O Sc O Ce O Ce O O O Sc", "tags": "11010011101110000100101101000010011000100000001101111100010111110011101111111111112121212122211211222122222122221212212212121221212111212111122211111111111111111111111", "positions_angstrom": [[6.422, 6.706, 17.231], [6.703, 8.19, 9.03], [6.332, 1.3, 5.012], [7.307, 1.502, 17.653], [5.314, 8.679, 8.219], [4.929, 1.329, 5.865], [3.834, 1.77, 12.071], [8.707, 9.757, 15.413], [9.62, 7.586, 13.295], [9.841, 3.925, 6.739], [7.068, 2.035, 12.1], [7.422, 8.594, 11.89], [1.203, 3.573, 11.22], [1.359, 10.039, 5.258], [8.41, 9.022, 7.206], [3.289, 8.158, 5.438], [5.456, 6.79, 6.235], [6.329, 4.305, 13.865], [3.045, 9.826, 7.451], [9.927, 9.384, 6.777], [1.774, 5.307, 9.316], [8.284, 3.799, 7.2], [1.236, 0.96, 10.655], [3.447, 1.695, 17.644], [10.483, 0.13, 5.903], [7.693, 3.051, 17.313], [7.74, 1.018, 5.786], [6.879, 6.454, 6.929], [4.402, 2.863, 5.945], [0.426, 1.409, 6.773], [8.758, 3.907, 12.719], [3.821, 6.833, 6.218], [3.861, 0.31, 5.175], [3.782, 4.186, 13.39], [7.791, 9.894, 19.036], [8.003, 7.577, 6.601], [0.567, 2.962, 7.165], [3.082, 6.84, 7.696], [0.481, 2.373, 10.284], [7.867, 2.301, 6.772], [8.279, 9.181, 8.798], [9.19, 0.723, 5.032], [6.716, 6.516, 8.548], [3.444, 5.372, 5.591], [4.472, 10.071, 8.224], [1.948, 3.514, 6.59], [9.435, 2.258, 10.784], [4.164, 0.04, 9.735], [2.856, 9.693, 5.821], [0.901, 3.174, 14.783], [8.518, 8.749, 16.687], [3.257, 5.74, 8.854], [6.576, 8.023, 10.604], [3.718, 1.152, 16.147], [8.104, 3.951, 8.792], [0.556, 2.949, 8.783], [3.469, 4.04, 6.541], [8.211, 7.207, 12.436], [7.447, 10.14, 6.568], [9.044, 3.142, 16.355], [2.212, 9.963, 14.314], [1.488, 0.245, 13.087], [1.084, 5.209, 10.775], [4.357, 7.1, 12.739], [3.98, 4.497, 8.046], [5.157, 0.792, 7.399], [3.996, 6.357, 10.154], [9.484, 1.336, 13.209], [3.315, 7.034, 11.51], [7.414, 4.981, 6.504], [8.635, 2.305, 12.26], [9.892, 0.261, 15.834], [4.243, 1.476, 19.661], [2.831, 8.549, 11.182], [7.805, 1.303, 19.722], [7.238, -0.105, 15.364], [6.273, 4.872, 20.414], [9.808, 6.359, 14.333], [3.84, 6.649, 15.331], [7.951, 3.567, 18.811], [4.745, -0.069, 16.143], [4.055, 2.401, 15.181], [2.527, 9.104, 23.909], [10.015, 4.853, 19.874], [2.525, 2.419, 22.383], [2.484, 3.552, 18.31], [6.024, 7.668, 22.389], [10.674, 1.981, 16.131], [4.275, 6.265, 21.903], [6.072, 2.019, 20.329], [9.526, 9.1, 23.914], [7.774, 8.787, 22.096], [2.524, 1.043, 23.856], [10.577, 9.91, 18.863], [9.61, 1.862, 20.259], [4.277, -0.246, 23.48], [9.287, 8.516, 18.529], [8.111, 5.405, 19.868], [2.525, 6.294, 23.858], [0.775, 8.787, 22.093], [0.778, 6.266, 21.902], [2.436, 5.23, 19.383], [0.775, 3.537, 22.09], [6.025, 2.42, 22.383], [7.776, -0.247, 23.482], [2.523, 3.852, 23.91], [7.774, 6.267, 21.902], [6.378, 9.024, 13.022], [4.274, 1.016, 21.899], [7.776, 5.003, 23.482], [0.778, 1.015, 21.898], [9.525, 2.419, 22.383], [6.648, 3.81, 16.39], [6.026, 3.848, 23.912], [9.432, 7.413, 20.248], [4.275, 5.003, 23.484], [7.776, 1.015, 21.899], [6.499, 10.071, 17.243], [0.776, 5.003, 23.481], [9.526, 6.29, 23.856], [0.918, 0.934, 19.754], [4.276, 3.538, 22.095], [2.425, 7.657, 20.316], [9.525, 7.669, 22.387], [2.738, -0.07, 19.825], [4.278, 8.79, 22.092], [9.525, 1.039, 23.852], [2.624, 4.646, 16.638], [2.526, 7.67, 22.386], [3.816, 8.757, 19.283], [0.776, -0.246, 23.479], [0.321, 7.121, 17.97], [4.63, 5.538, 19.782], [3.028, 8.092, 17.627], [6.025, 9.097, 23.917], [5.22, 5.769, 17.788], [9.526, 3.85, 23.91], [2.379, 2.402, 20.21], [3.029, 0.006, 11.349], [5.143, -0.141, 18.848], [0.809, 6.335, 19.81], [6.026, 1.038, 23.85], [7.776, 3.538, 22.093], [6.022, 6.289, 23.858], [1.677, 8.613, 14.966], [3.658, 9.81, 13.57], [2.021, 6.032, 11.816], [4.335, 3.525, 19.012], [5.06, 8.281, 14.416], [0.194, 8.243, 12.331], [6.699, 6.347, 15.64], [2.235, 0.658, 15.512], [10.035, 5.583, 10.698], [1.928, 6.92, 16.348], [7.913, 5.091, 10.555], [2.331, 2.754, 13.324], [8.417, 9.733, 11.445], [6.096, 4.487, 11.013], [5.481, 3.156, 12.326], [5.847, 8.21, 17.113], [4.693, 4.596, 15.464], [0.875, 2.185, 17.988], [8.182, 4.808, 14.635], [7.742, 6.586, 18.223], [5.289, 7.524, 19.959], [9.16, 8.977, 14.084], [10.157, 10.2, 12.165]]}, "run_times": ["melt and quench of 2 cells with the learned potential PET-MAD, 64 runs (167 atoms): 2,553 to 7,236 s each on 4 vCPUs (AMD EPYC, Intel Xeon).", "r²SCAN relaxation, 128 runs (167 atoms): 514 to 8,829 s each on 16 vCPUs (AMD EPYC, Intel Xeon).", "HSE06 single point, 4 runs (167 atoms): 463 to 1,348 s each on 16 vCPUs (AMD EPYC, Intel Xeon)."]}